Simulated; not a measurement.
{"material": "amorphous Ti₀.₆Al₀.₄O₁.₈ on Si", "family": "amorphous insulators on silicon, germanium and other cubic channels", "design": {"channel": "Si", "host": "Ti", "guest": "Al", "share": 0.4, "nitrogen": 0}, "what": "one periodic stack of amorphous Ti₀.₆Al₀.₄O₁.₈ and Si(001), with two interfaces", "formula": "Al18Ti27O97Si88", "method": "A stack is periodic, with two abrupt interfaces on Si(001), and has no native oxide, interlayer, hydrogen or fixed charge. The insulator has just enough extra anions to take the electrons of the faces' cut bonds. The insulator was melted and quenched between the faces by the learned potential PET-MAD, with every mass set to 25 u, under restraints that keep the channel whole, its back bonds free of anions, the anions apart and the film unpolarised. Then r²SCAN relaxed it for up to about eight steps at one k-point, with the channel's inner planes held, and lined up the two sides by the potentials at their atoms. The insulator's edges are medians over 6 cells of the glass alone, which PET-MAD quenched and r²SCAN relaxed. They are from PBE0 with 1/ε∞ of exact exchange, in one snapshot of PET-MAD's zero-point and 300 K vibrations. The channel's edges are HSE06's at r²SCAN's lattice, with the valence edge raised as spin–orbit coupling raises r²SCAN's. The code is our DFT code, but for the channel's lattice and spin–orbit shift and the glass's ε∞, which are VASP's.", "check_against_measurements": {"summary": "This method failed its check, against internal photoemission from one group on 12 channels and photoemission from seven groups on silicon. Between channels, a change in the insulator's conduction edge over the channel's valence edge was 0.68 eV off (root mean square), where 0.5 was allowed and predicting no change gives 0.70. A change of insulator was 0.69 eV off for electrons, against 0.64, and 0.87 for holes, against 0.92. Without silica, both were about twice as far off as predicting no change. Against internal photoemission, the conduction edges of insulators other than silica lay 0.5 eV too low on silicon, on average, and 0.5 eV too high on germanium. Barriers for holes were 0.7 eV too high on average, and Al₂O₃'s and HfO₂'s on silicon 0.9 to 2.3 eV too high. Nine of the alloy channels weren't compared, SiGe among them. The channel's gap, which the barrier for electrons subtracts, is unchecked, as are the density, the permittivity and the bonds.", "properties": {}}, "caveats": ["The potential feels no long-range field, and it sets where the ions near the interface end up, and so the interface's dipole. Melting eight pairs again in r²SCAN moved their mean barriers by up to 0.7 eV, and the standard errors leave that out.", "A stack has a gap if r²SCAN gives it over 0.3 eV at its one k-point. The others are averaged in, and the mean is unsound if they are the majority.", "By our own rule, a cell is partly crystallised if its cations' strongest Bragg peak is over half a perfect crystal's. Glassy ones have 0.15 to 0.4 of it, and some lie between.", "The hybrid's gaps of these glasses can miss those of real films by about 2 eV either way. Silica's is 9.9 eV against a measured 8.9 (Afanas'ev and Stesmans, 2000)."], "against_photoemission": "This very pair wasn't compared. In the check's TiO₂ on Si, the barrier for holes is 1.13 eV above one group's measured value. This design may miss by another amount.", "this_stack": {"electron_barrier_ev": null, "hole_barrier_ev": null, "r2scan_gap_at_one_k_point_ev": 0.066}, "mean_of_all_stacks": {"electron_barrier_ev": null, "hole_barrier_ev": null, "percent_with_a_gap": 20.0}, "partly_crystallised": false, "strongest_bragg_peak_of_the_cations": 0.182, "mean_atom_of_the_channel_faces": {"bonds_to_insulator_anions": 2.0, "bonds_to_insulator_cations": 0.0, "bonds_along_the_face": 0.0, "share_with_under_four_bonds": 0.0}, "largest_force_left_ev_angstrom": 0.093, "quench_ps": 13.8, "structure_from_learned_potential": {"lattice_angstrom": [[10.88, 0.0, 0.0], [0.0, 10.88, 0.0], [0.0, 0.0, 31.107]], "sites_fractional": [["Si", 0.9802, 0.9792, 0.4421], ["Si", 0.2748, 0.2853, 0.4393], ["Si", 0.0152, 0.5281, 0.4378], ["Si", 0.2215, 0.7328, 0.436], ["Si", 0.5197, 0.0285, 0.443], ["Si", 0.7369, 0.2278, 0.4429], ["Si", 0.4724, 0.5, 0.4335], ["Si", 0.7705, 0.7745, 0.4372], ["Si", 0.1222, 0.3795, 0.3959], ["Si", 0.3775, 0.1325, 0.3968], ["Si", 0.1196, 0.8794, 0.394], ["Si", 0.3639, 0.6322, 0.3898], ["Si", 0.6276, 0.3779, 0.3982], ["Si", 0.8759, 0.1243, 0.3968], ["Si", 0.6202, 0.8809, 0.3969], ["Si", 0.8745, 0.6305, 0.3929], ["Si", 0.9998, 0.2498, 0.3521], ["Si", 0.2521, 0.0036, 0.3522], ["Si", 0.0004, 0.7531, 0.3491], ["Si", 0.2458, 0.4978, 0.3488], ["Si", 0.5036, 0.2535, 0.3514], ["Si", 0.75, 0.001, 0.3514], ["Si", 0.5008, 0.7543, 0.3507], ["Si", 0.7494, 0.4998, 0.3514], ["Si", 0.125, 0.125, 0.306], ["Si", 0.375, 0.375, 0.306], ["Si", 0.125, 0.625, 0.306], ["Si", 0.375, 0.875, 0.306], ["Si", 0.625, 0.125, 0.306], ["Si", 0.875, 0.375, 0.306], ["Si", 0.625, 0.625, 0.306], ["Si", 0.875, 0.875, 0.306], ["Si", 0.0, 0.0, 0.2623], ["Si", 0.25, 0.25, 0.2623], ["Si", 0.0, 0.5, 0.2623], ["Si", 0.25, 0.75, 0.2623], ["Si", 0.5, 0.0, 0.2623], ["Si", 0.75, 0.25, 0.2623], ["Si", 0.5, 0.5, 0.2623], ["Si", 0.75, 0.75, 0.2623], ["Si", 0.125, 0.375, 0.2186], ["Si", 0.375, 0.125, 0.2186], ["Si", 0.125, 0.875, 0.2186], ["Si", 0.375, 0.625, 0.2186], ["Si", 0.625, 0.375, 0.2186], ["Si", 0.875, 0.125, 0.2186], ["Si", 0.625, 0.875, 0.2186], ["Si", 0.875, 0.625, 0.2186], ["Si", 0.0, 0.25, 0.1749], ["Si", 0.25, 0.0, 0.1749], ["Si", 0.0, 0.75, 0.1749], ["Si", 0.25, 0.5, 0.1749], ["Si", 0.5, 0.25, 0.1749], ["Si", 0.75, 0.0, 0.1749], ["Si", 0.5, 0.75, 0.1749], ["Si", 0.75, 0.5, 0.1749], ["Si", 0.125, 0.125, 0.1312], ["Si", 0.375, 0.375, 0.1312], ["Si", 0.125, 0.625, 0.1312], ["Si", 0.375, 0.875, 0.1312], ["Si", 0.625, 0.125, 0.1312], ["Si", 0.875, 0.375, 0.1312], ["Si", 0.625, 0.625, 0.1312], ["Si", 0.875, 0.875, 0.1312], ["Si", 0.999, 0.0035, 0.0862], ["Si", 0.2475, 0.248, 0.0853], ["Si", 0.9987, 0.4992, 0.0862], ["Si", 0.249, 0.7497, 0.0875], ["Si", 0.5021, 0.0012, 0.0866], ["Si", 0.7507, 0.2447, 0.087], ["Si", 0.4969, 0.5053, 0.0881], ["Si", 0.7466, 0.7486, 0.0876], ["Si", 0.1182, 0.3719, 0.0407], ["Si", 0.3747, 0.1199, 0.0416], ["Si", 0.129, 0.8787, 0.0443], ["Si", 0.3679, 0.6231, 0.0425], ["Si", 0.6227, 0.3762, 0.0479], ["Si", 0.8668, 0.1163, 0.0396], ["Si", 0.6261, 0.8736, 0.043], ["Si", 0.865, 0.62, 0.0436], ["Si", 0.9698, 0.265, 0.9983], ["Si", 0.2742, 0.9744, 0.9963], ["Si", 0.9862, 0.76, 0.007], ["Si", 0.2624, 0.4784, 0.9973], ["Si", 0.4792, 0.2757, 0.0047], ["Si", 0.773, 0.9573, 0.9937], ["Si", 0.4802, 0.7669, 0.002], ["Si", 0.7594, 0.4713, 0.9993], ["O", 0.9361, 0.3425, 0.8796], ["O", 0.8955, 0.622, 0.797], ["O", 0.6434, 0.7278, 0.5733], ["O", 0.0117, 0.207, 0.9523], ["O", 0.4548, 0.271, 0.5273], ["O", 0.0418, 0.5731, 0.7298], ["O", 0.0838, 0.4188, 0.6424], ["O", 0.8899, 0.8624, 0.9878], ["O", 0.6353, 0.3031, 0.8808], ["O", 0.974, 0.0519, 0.5784], ["O", 0.8674, 0.3718, 0.9882], ["Ti", 0.9292, 0.5021, 0.6159], ["Ti", 0.3859, 0.7263, 0.6915], ["O", 0.0973, 0.9308, 0.8049], ["O", 0.614, 0.9004, 0.6279], ["Ti", 0.2566, 0.2215, 0.6406], ["O", 0.723, 0.9732, 0.9453], ["Ti", 0.7623, 0.106, 0.6949], ["O", 0.3045, 0.9151, 0.8644], ["O", 0.7876, 0.5963, 0.6345], ["O", 0.5514, 0.2578, 0.9603], ["O", 0.2059, 0.2387, 0.79], ["O", 0.1219, 0.0998, 0.8717], ["O", 0.8902, 0.8186, 0.7576], ["O", 0.9042, 0.0293, 0.6726], ["Ti", 0.1209, 0.6737, 0.9176], ["O", 0.227, 0.0242, 0.9509], ["Al", 0.2613, 0.1507, 0.7447], ["O", 0.3277, 0.3951, 0.647], ["O", 0.9471, 0.4786, 0.4795], ["O", 0.1413, 0.7129, 0.7986], ["O", 0.2739, 0.5991, 0.589], ["Ti", 0.1084, 0.0987, 0.8107], ["Al", 0.1924, 0.9688, 0.8999], ["O", 0.796, 0.5282, 0.7265], ["O", 0.2475, 0.0107, 0.5346], ["O", 0.0448, 0.6313, 0.6211], ["O", 0.6701, 0.9491, 0.8428], ["O", 0.9746, 0.3289, 0.7346], ["O", 0.6654, 0.3111, 0.5737], ["Ti", 0.6298, 0.646, 0.9146], ["Al", 0.6832, 0.0451, 0.7951], ["O", 0.1222, 0.6277, 0.4511], ["O", 0.4345, 0.801, 0.5492], ["O", 0.862, 0.8344, 0.6169], ["O", 0.2592, 0.7911, 0.7349], ["O", 0.4892, 0.3925, 0.7315], ["O", 0.7483, 0.7529, 0.9091], ["O", 0.0321, 0.0155, 0.4882], ["Ti", 0.7216, 0.7452, 0.6307], ["O", 0.0927, 0.1935, 0.6593], ["Ti", 0.0732, 0.0216, 0.6781], ["Al", 0.0816, 0.9779, 0.5398], ["O", 0.4633, 0.9843, 0.4893], ["O", 0.7485, 0.5143, 0.8635], ["O", 0.3763, 0.8659, 0.9855], ["Al", 0.3717, 0.7716, 0.8657], ["O", 0.4622, 0.6793, 0.64], ["O", 0.2841, 0.6568, 0.888], ["Al", 0.0054, 0.3214, 0.6789], ["O", 0.0594, 0.6758, 0.9726], ["Ti", 0.7845, 0.6915, 0.7484], ["Ti", 0.8338, 0.0145, 0.6017], ["Ti", 0.2593, 0.8717, 0.7878], ["O", 0.4439, 0.8876, 0.6887], ["O", 0.697, 0.7758, 0.6986], ["Ti", 0.1808, 0.6294, 0.7484], ["Ti", 0.9786, 0.1889, 0.8952], ["Al", 0.1996, 0.3934, 0.8126], ["O", 0.2784, 0.4979, 0.7737], ["O", 0.2491, 0.2316, 0.5827], ["O", 0.8729, 0.8763, 0.4501], ["O", 0.466, 0.0235, 0.585], ["O", 0.3747, 0.395, 0.4499], ["Al", 0.5902, 0.8945, 0.7139], ["Ti", 0.2114, 0.5288, 0.637], ["Ti", 0.9754, 0.7824, 0.8071], ["Ti", 0.624, 0.6251, 0.5154], ["O", 0.0802, 0.8335, 0.5617], ["O", 0.0487, 0.4501, 0.8088], ["Al", 0.4515, 0.3327, 0.6806], ["O", 0.7979, 0.062, 0.7537], ["O", 0.5846, 0.9325, 0.7697], ["Ti", 0.8437, 0.2354, 0.7723], ["Al", 0.8452, 0.4054, 0.5133], ["O", 0.5385, 0.4651, 0.8128], ["Al", 0.5877, 0.3791, 0.9266], ["O", 0.8672, 0.3759, 0.6552], ["O", 0.5322, 0.7433, 0.8722], ["O", 0.403, 0.7785, 0.8079], ["O", 0.2499, 0.6137, 0.6858], ["O", 0.9613, 0.1643, 0.8093], ["O", 0.826, 0.3903, 0.7977], ["Al", 0.7435, 0.4135, 0.6901], ["Ti", 0.9182, 0.4923, 0.8524], ["O", 0.2345, 0.2301, 0.4861], ["Ti", 0.4526, 0.5092, 0.7663], ["O", 0.5483, 0.7078, 0.9606], ["O", 0.122, 0.0682, 0.7318], ["O", 0.4839, 0.2023, 0.6419], ["O", 0.108, 0.8319, 0.9077], ["Al", 0.0318, 0.7913, 0.6113], ["O", 0.7267, 0.9844, 0.5572], ["O", 0.6288, 0.1271, 0.4543], ["O", 0.6075, 0.0455, 0.6939], ["O", 0.2701, 0.4057, 0.8611], ["O", 0.2329, 0.5156, 0.9473], ["O", 0.7216, 0.7227, 0.4838], ["Ti", 0.4618, 0.0281, 0.6435], ["Al", 0.3297, 0.5004, 0.8995], ["Ti", 0.3203, 0.1787, 0.5332], ["O", 0.0052, 0.6005, 0.8842], ["O", 0.6082, 0.3823, 0.6612], ["O", 0.743, 0.1439, 0.6333], ["O", 0.8969, 0.8479, 0.8514], ["O", 0.692, 0.2056, 0.8044], ["O", 0.3688, 0.3732, 0.9937], ["O", 0.6609, 0.701, 0.7884], ["Al", 0.9436, 0.4787, 0.7631], ["O", 0.293, 0.0542, 0.648], ["Al", 0.633, 0.2604, 0.6227], ["O", 0.5036, 0.5276, 0.5569], ["Ti", 0.4276, 0.6554, 0.5833], ["O", 0.6926, 0.474, 0.5138], ["O", 0.7537, 0.2641, 0.7169], ["Al", 0.5653, 0.3809, 0.5407], ["Ti", 0.5845, 0.9055, 0.57], ["Ti", 0.6715, 0.3805, 0.8338], ["O", 0.279, 0.7954, 0.4777], ["O", 0.4729, 0.6509, 0.7315], ["Ti", 0.7825, 0.9212, 0.8898], ["O", 0.3118, 0.0246, 0.7772], ["O", 0.8677, 0.0705, 0.8898], ["O", 0.9062, 0.4435, 0.5648], ["O", 0.5117, 0.5896, 0.4739], ["Al", 0.3451, 0.8945, 0.513], ["O", 0.328, 0.2319, 0.7036], ["O", 0.801, 0.2712, 0.4868], ["O", 0.691, 0.4952, 0.9522], ["O", 0.4881, 0.4983, 0.9103], ["Ti", 0.5743, 0.8109, 0.8164], ["O", 0.0966, 0.8745, 0.6551]]}, "structure_after_r2scan": {"lattice_angstrom": [[10.88, 0.0, 0.0], [0.0, 10.88, 0.0], [0.0, 0.0, 31.107]], "sites_fractional": [["Si", 0.9845, 0.9777, 0.4408], ["Si", 0.2793, 0.2823, 0.437], ["Si", 0.0202, 0.5299, 0.4368], ["Si", 0.2284, 0.731, 0.4344], ["Si", 0.5206, 0.0346, 0.4414], ["Si", 0.7408, 0.2283, 0.4414], ["Si", 0.4748, 0.4963, 0.4322], ["Si", 0.7734, 0.7761, 0.4361], ["Si", 0.123, 0.3777, 0.3959], ["Si", 0.38, 0.1329, 0.3945], ["Si", 0.1237, 0.8784, 0.3937], ["Si", 0.3681, 0.63, 0.3888], ["Si", 0.631, 0.3777, 0.3979], ["Si", 0.8791, 0.1236, 0.3963], ["Si", 0.6196, 0.8805, 0.3974], ["Si", 0.8769, 0.6308, 0.3928], ["Si", 0.0005, 0.2499, 0.3515], ["Si", 0.2528, 0.0032, 0.3512], ["Si", 0.0017, 0.7539, 0.349], ["Si", 0.2463, 0.4968, 0.3487], ["Si", 0.5061, 0.2555, 0.3506], ["Si", 0.7503, 0.001, 0.3515], ["Si", 0.5021, 0.7546, 0.3501], ["Si", 0.751, 0.5009, 0.3511], ["Si", 0.125, 0.125, 0.306], ["Si", 0.375, 0.375, 0.306], ["Si", 0.125, 0.625, 0.306], ["Si", 0.375, 0.875, 0.306], ["Si", 0.625, 0.125, 0.306], ["Si", 0.875, 0.375, 0.306], ["Si", 0.625, 0.625, 0.306], ["Si", 0.875, 0.875, 0.306], ["Si", 0.0, 0.0, 0.2623], ["Si", 0.25, 0.25, 0.2623], ["Si", 0.0, 0.5, 0.2623], ["Si", 0.25, 0.75, 0.2623], ["Si", 0.5, 0.0, 0.2623], ["Si", 0.75, 0.25, 0.2623], ["Si", 0.5, 0.5, 0.2623], ["Si", 0.75, 0.75, 0.2623], ["Si", 0.125, 0.375, 0.2186], ["Si", 0.375, 0.125, 0.2186], ["Si", 0.125, 0.875, 0.2186], ["Si", 0.375, 0.625, 0.2186], ["Si", 0.625, 0.375, 0.2186], ["Si", 0.875, 0.125, 0.2186], ["Si", 0.625, 0.875, 0.2186], ["Si", 0.875, 0.625, 0.2186], ["Si", 0.0, 0.25, 0.1749], ["Si", 0.25, 0.0, 0.1749], ["Si", 0.0, 0.75, 0.1749], ["Si", 0.25, 0.5, 0.1749], ["Si", 0.5, 0.25, 0.1749], ["Si", 0.75, 0.0, 0.1749], ["Si", 0.5, 0.75, 0.1749], ["Si", 0.75, 0.5, 0.1749], ["Si", 0.125, 0.125, 0.1312], ["Si", 0.375, 0.375, 0.1312], ["Si", 0.125, 0.625, 0.1312], ["Si", 0.375, 0.875, 0.1312], ["Si", 0.625, 0.125, 0.1312], ["Si", 0.875, 0.375, 0.1312], ["Si", 0.625, 0.625, 0.1312], ["Si", 0.875, 0.875, 0.1312], ["Si", 0.0012, 0.0006, 0.086], ["Si", 0.2501, 0.2464, 0.0854], ["Si", 0.0002, 0.4981, 0.0865], ["Si", 0.2501, 0.7487, 0.0874], ["Si", 0.5034, 0.0003, 0.0866], ["Si", 0.7519, 0.2434, 0.087], ["Si", 0.4997, 0.5027, 0.0882], ["Si", 0.749, 0.7466, 0.0876], ["Si", 0.1217, 0.3714, 0.041], ["Si", 0.3768, 0.1187, 0.0408], ["Si", 0.1309, 0.8763, 0.0431], ["Si", 0.3701, 0.6199, 0.043], ["Si", 0.6252, 0.3743, 0.0472], ["Si", 0.8685, 0.114, 0.0396], ["Si", 0.6298, 0.8733, 0.043], ["Si", 0.8677, 0.6182, 0.0432], ["Si", 0.9742, 0.2628, 0.0001], ["Si", 0.2786, 0.9707, 0.996], ["Si", 0.989, 0.7568, 0.006], ["Si", 0.268, 0.4743, 0.9978], ["Si", 0.4837, 0.2729, 0.0038], ["Si", 0.7776, 0.9548, 0.9936], ["Si", 0.4826, 0.7649, 0.0042], ["Si", 0.766, 0.467, 0.9995], ["O", 0.9626, 0.3228, 0.8765], ["O", 0.9131, 0.6082, 0.7954], ["O", 0.6629, 0.7186, 0.5746], ["O", 0.0235, 0.2013, 0.9549], ["O", 0.4719, 0.2667, 0.5219], ["O", 0.059, 0.5648, 0.7286], ["O", 0.0985, 0.4128, 0.6401], ["O", 0.8942, 0.8598, 0.9856], ["O", 0.6531, 0.2952, 0.8809], ["O", 0.9929, 0.0466, 0.5776], ["O", 0.8723, 0.3674, 0.9862], ["Ti", 0.9435, 0.495, 0.6147], ["Ti", 0.3982, 0.7166, 0.6921], ["O", 0.1111, 0.9207, 0.8033], ["O", 0.6319, 0.886, 0.6291], ["Ti", 0.2843, 0.2117, 0.6357], ["O", 0.7283, 0.9701, 0.9443], ["Ti", 0.7818, 0.0937, 0.6931], ["O", 0.312, 0.8995, 0.8606], ["O", 0.8042, 0.5859, 0.6347], ["O", 0.5571, 0.2529, 0.9594], ["O", 0.2258, 0.2268, 0.7889], ["O", 0.138, 0.0895, 0.8713], ["O", 0.9037, 0.8078, 0.7588], ["O", 0.9283, 0.029, 0.6692], ["Ti", 0.1314, 0.6635, 0.918], ["O", 0.2374, 0.017, 0.9489], ["Al", 0.2806, 0.1392, 0.7433], ["O", 0.3435, 0.3854, 0.6464], ["O", 0.9535, 0.4806, 0.4789], ["O", 0.1576, 0.7011, 0.7995], ["O", 0.2831, 0.5878, 0.5862], ["Ti", 0.1279, 0.088, 0.8108], ["Al", 0.206, 0.9565, 0.8988], ["O", 0.8139, 0.5148, 0.7253], ["O", 0.2578, 0.9978, 0.5349], ["O", 0.0603, 0.6237, 0.6199], ["O", 0.6865, 0.9386, 0.8429], ["O", 0.9934, 0.3171, 0.7312], ["O", 0.676, 0.304, 0.5722], ["Ti", 0.6336, 0.6422, 0.9182], ["Al", 0.7016, 0.0325, 0.7949], ["O", 0.1277, 0.6286, 0.4502], ["O", 0.4564, 0.7895, 0.5446], ["O", 0.8802, 0.8273, 0.6174], ["O", 0.2754, 0.7764, 0.736], ["O", 0.5095, 0.386, 0.7306], ["O", 0.7576, 0.7439, 0.9108], ["O", 0.0412, 0.0123, 0.4867], ["Ti", 0.7412, 0.7377, 0.6319], ["O", 0.118, 0.1886, 0.6546], ["Ti", 0.1031, 0.0163, 0.673], ["Al", 0.0938, 0.9691, 0.5374], ["O", 0.4558, 0.0037, 0.489], ["O", 0.7766, 0.4947, 0.8606], ["O", 0.3803, 0.8616, 0.9853], ["Al", 0.3848, 0.7579, 0.8646], ["O", 0.4657, 0.6748, 0.638], ["O", 0.2953, 0.6463, 0.8871], ["Al", 0.0243, 0.3091, 0.6757], ["O", 0.0592, 0.67, 0.971], ["Ti", 0.803, 0.6779, 0.7491], ["Ti", 0.8548, 0.0078, 0.6019], ["Ti", 0.2744, 0.8602, 0.7896], ["O", 0.4601, 0.8762, 0.6891], ["O", 0.7156, 0.7652, 0.6984], ["Ti", 0.1971, 0.6167, 0.7497], ["Ti", 0.998, 0.1751, 0.8984], ["Al", 0.2204, 0.3814, 0.8116], ["O", 0.3008, 0.4868, 0.7737], ["O", 0.2821, 0.2147, 0.5792], ["O", 0.8754, 0.8771, 0.4498], ["O", 0.4821, 0.004, 0.5858], ["O", 0.3743, 0.3946, 0.4487], ["Al", 0.608, 0.8834, 0.7136], ["Ti", 0.2258, 0.5214, 0.6363], ["Ti", 0.9899, 0.7703, 0.8081], ["Ti", 0.6276, 0.6239, 0.514], ["O", 0.0862, 0.8238, 0.5585], ["O", 0.0706, 0.4386, 0.8054], ["Al", 0.4684, 0.3219, 0.6806], ["O", 0.8122, 0.0492, 0.7521], ["O", 0.6028, 0.92, 0.7695], ["Ti", 0.8629, 0.2216, 0.7692], ["Al", 0.8526, 0.4048, 0.5117], ["O", 0.5611, 0.4537, 0.812], ["Al", 0.5982, 0.3723, 0.9258], ["O", 0.8847, 0.3645, 0.6531], ["O", 0.5441, 0.7352, 0.8728], ["O", 0.4208, 0.7646, 0.8072], ["O", 0.2643, 0.6019, 0.6858], ["O", 0.9816, 0.1491, 0.8051], ["O", 0.8478, 0.3752, 0.7951], ["Al", 0.7615, 0.4017, 0.6883], ["Ti", 0.9421, 0.4753, 0.8503], ["O", 0.2488, 0.2168, 0.4837], ["Ti", 0.4748, 0.501, 0.7661], ["O", 0.5509, 0.7051, 0.9621], ["O", 0.1452, 0.0573, 0.727], ["O", 0.4963, 0.1913, 0.6395], ["O", 0.1203, 0.8216, 0.9062], ["Al", 0.0467, 0.7826, 0.6092], ["O", 0.7448, 0.973, 0.5583], ["O", 0.6327, 0.128, 0.4534], ["O", 0.6246, 0.0335, 0.6926], ["O", 0.2834, 0.3939, 0.8614], ["O", 0.2388, 0.5127, 0.9472], ["O", 0.7228, 0.7236, 0.4828], ["Ti", 0.4776, 0.0145, 0.6439], ["Al", 0.3388, 0.4913, 0.9001], ["Ti", 0.3467, 0.1614, 0.5263], ["O", 0.0239, 0.588, 0.8817], ["O", 0.6244, 0.3689, 0.6601], ["O", 0.7556, 0.1333, 0.6316], ["O", 0.9079, 0.8318, 0.8513], ["O", 0.7121, 0.1929, 0.8036], ["O", 0.3734, 0.3694, 0.9906], ["O", 0.6773, 0.6874, 0.7884], ["Al", 0.9617, 0.4651, 0.7605], ["O", 0.3079, 0.0412, 0.6476], ["Al", 0.6459, 0.2494, 0.6208], ["O", 0.5154, 0.5205, 0.5574], ["Ti", 0.4349, 0.6475, 0.5817], ["O", 0.7007, 0.473, 0.5122], ["O", 0.7704, 0.2523, 0.715], ["Al", 0.5794, 0.3762, 0.5386], ["Ti", 0.6059, 0.8901, 0.5711], ["Ti", 0.6933, 0.365, 0.8328], ["O", 0.2944, 0.7918, 0.4751], ["O", 0.4919, 0.6412, 0.7301], ["Ti", 0.7942, 0.9109, 0.8919], ["O", 0.3255, 0.0119, 0.7766], ["O", 0.889, 0.0549, 0.8904], ["O", 0.9157, 0.4385, 0.5635], ["O", 0.5163, 0.5822, 0.4734], ["Al", 0.3573, 0.8879, 0.5119], ["O", 0.3535, 0.2183, 0.7033], ["O", 0.8072, 0.2712, 0.4851], ["O", 0.698, 0.4913, 0.9517], ["O", 0.4986, 0.4918, 0.9093], ["Ti", 0.5923, 0.7996, 0.8168], ["O", 0.1173, 0.8653, 0.6518]]}, "definitions": "The barrier for holes is the channel's valence edge less the insulator's, and that for electrons is the insulator's conduction edge less the channel's. By our own rule, the glass's valence edge passes over one filled level for every 20 anions, which in oxides usually puts it 0.2 to 0.7 eV under the highest, and with nitrogen can put it further. Its conduction edge passes over up to as many empty levels that are spread over fewer than ten atoms.", "notes_on_the_results": {"why_null": "Most of this design's stacks have no gap, so charge can cross their interfaces and pin the line-up. The mean barriers are left null, as are those of each stack with no gap."}, "run_times": ["r²SCAN and HSE06 on the channel's crystal in our DFT code (8 atoms): 26 s on 16 vCPUs (Intel Xeon).", "melt, quench and vibrations of the glass with PET-MAD, 6 runs (112 atoms): 2,667 to 2,996 s each on 4 vCPUs (AMD EPYC).", "r²SCAN relaxation of the glass in our DFT code, 6 runs (112 atoms): 187 to 575 s each on 16 vCPUs (AMD EPYC, Intel Xeon).", "levels of the glass in our DFT code, once with HSE06 and twice with dielectric-dependent PBE0, 6 runs (112 atoms): 313 to 1,207 s each on 16 vCPUs (AMD EPYC, Intel Xeon).", "melt and quench of the insulator on the channel with PET-MAD, 10 runs (230 atoms): 510 to 1,235 s each on 16 vCPUs (AMD EPYC, Intel Xeon).", "r²SCAN relaxation of the stack in our DFT code, 10 runs (230 atoms): 140 to 668 s each on 16 vCPUs (AMD EPYC, Intel Xeon)."]}